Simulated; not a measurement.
{"property": "segregation of a dopant, solute or vacancy to a planar fault", "host": "Hf", "host_structure": "hcp", "fault": "I2 stacking fault on (0 0 0 1)", "guest": "Bi on a site of Hf", "series": ["Guests on sites of Hf at the I2 stacking fault on (0 0 0 1) in hcp Hf"], "definition": "A segregation energy is that of the cell with the guest at a site, less that with it at the reference, 11.4 Å from the fault's middle. A negative one means that the fault binds the guest.", "method": "r²SCAN, with plane waves and PAW, in a fixed periodic cell of 120 sites, in which the faults lie 25 Å apart and the guest 11.1 Å from its images. The learned potential PET-MAD, which knows no charge, relaxed 12 starts, with the guest or its neighbours pushed off each site. r²SCAN relaxed every atom, from each ideal site, keeping each start's symmetry. The plane waves faded out smoothly about a cutoff of 330 eV, with Gaussian smearing of 0.2 eV, and energies are taken to zero width. It was relaxed on 3×3×1 k-points, and its energy is on 6×6×2. The DFT code's search for lower electronic states ran on each final structure, on the coarser mesh, and included magnetic ones. PBEsol and RPBE repeated the main sites as single points on r²SCAN's structures, at 300 and 300 eV. The structures were scaled by 0.989 for PBEsol and 1.012 for RPBE, which brings the pure host to that functional's own volume. There is no spin–orbit coupling, and no vibration or temperature. Neighbours are listed out to 3.81 Å, or to 1.22 times the nearest one's distance if that is more.", "known_errors": "No segregation energy has been checked directly. The changes that they imply in an intrinsic fault's energy missed their check against four measured alloys of Cu and Ag, with 5 to 10% of solute: all fell, as measured, but the median error was 75% (8 mJ/m²), and the three of Cu fell too far. Wider or longer cells, or denser k-meshes, moved the energies of ten substitutional solutes in nonmagnetic elemental metals by 0.005 eV (5%) on average, and at most by 0.02. Larger cells weren't tried in compounds. A search with three times the starts and no symmetry changed one of 13 cases drawn at random, none of them an interstitial, by over 0.01 eV. That was Ni in TiN, by 0.06, which can leave its site in several directions. A metal's expansion is an estimate, corrected by the finer mesh's stress and a guessed stiffness, and can differ by 0.05 Å from its relaxed structure's.", "segregation_energy_on_the_site_nearest_the_fault's_middle_eV": {"r2SCAN": -0.635, "PBEsol": -0.587, "RPBE": -0.575}, "agreement": "The methods agree on the sign. They span 0.06, or 10% of their mean size.", "sites": [{"height_ang": -1.28, "segregation_energy_eV": {"r2SCAN": -0.635, "PBEsol": -0.587, "RPBE": -0.575}, "r2SCAN": {"without_the_guest": {"stacking": "cubic", "neighbours_ang": "3 Hf at 3.144, 3 Hf at 3.160, 6 Hf at 3.199"}, "neighbours_ang": "3 Hf at 3.178, 3 Hf at 3.209, 6 Hf at 3.225", "move_off_the_site_ang": 0.04, "segregation_on_the_coarser_mesh_eV": -0.623}}, {"height_ang": -3.83, "segregation_energy_eV": {"r2SCAN": -0.382, "PBEsol": -0.315, "RPBE": -0.322}, "r2SCAN": {"without_the_guest": {"stacking": "hexagonal", "neighbours_ang": "3 Hf at 3.137, 3 Hf at 3.144, 6 Hf at 3.199"}, "neighbours_ang": "3 Hf at 3.157, 3 Hf at 3.195, 6 Hf at 3.227", "move_off_the_site_ang": 0.04, "segregation_on_the_coarser_mesh_eV": -0.369}}, {"height_ang": -8.88, "segregation_energy_eV": {"r2SCAN": 0.022}, "r2SCAN": {"without_the_guest": {"stacking": "hexagonal", "neighbours_ang": "3 Hf at 3.123, 3 Hf at 3.130, 6 Hf at 3.199"}, "neighbours_ang": "6 Hf at 3.164, 6 Hf at 3.208", "move_off_the_site_ang": 0.0, "segregation_on_the_coarser_mesh_eV": 0.015}}, {"height_ang": -11.41, "role": "the reference", "stands_at_eV": 0.0, "r2SCAN": {"without_the_guest": {"stacking": "hexagonal", "neighbours_ang": "3 Hf at 3.125, 3 Hf at 3.130, 6 Hf at 3.199"}, "neighbours_ang": "6 Hf at 3.164, 6 Hf at 3.206", "move_off_the_site_ang": 0.0}}], "change_in_the_fault's_energy_for_each_percent_of_those_sites_mJ_per_m2": {"about": "It's an estimate for dilute guests spread at random, with no segregation. One part sums the energies on the 4 atomic planes of Hf nearest the fault, and is uncertain by about 1.6, from the reference alone. The other is from the fault's own stress, as each per cent changes the lattice by +0.02%, taken as alike along all axes.", "r2SCAN": -36.6, "its_parts": {"from_the_sites": -36.8, "from_the_lattice": 0.2}}, "relaxation_volume_at_the_reference_from_the_cell's_pressure_r2SCAN_ang3": 1.3, "clean_fault_r2SCAN": {"energy_mJ_per_m2": 346, "expansion_along_the_normal_ang": 0.1, "volume_for_each_site_ang3": 22.45}, "perfect_crystal_r2SCAN": {"space_group": "P6_3/mmc (194)", "unstrained_cell_to_which_the_indices_refer": {"a_ang": 3.198, "b_ang": 3.198, "c_ang": 5.047, "alpha": 90.0, "beta": 90.0, "gamma": 120.0}, "bulk_modulus_at_fixed_shape_and_sites_GPa": 110}, "structures_r2SCAN": {"about": "The atoms are those nearest the guest, in Å from it, with z along the fault's normal.", "cell_ang": [[9.596, -5.54, 0.0], [0.0, 11.08, 0.0], [-1.599, -0.923, 25.337]], "at_a_height_of_-1.28_ang": ["Bi 0.000 0.000 0.000", "Hf 0.002 -1.872 2.568", "Hf -1.621 0.938 2.568", "Hf 1.625 0.938 2.567", "Hf 1.601 -0.925 -2.623", "Hf 0.000 1.849 -2.623", "Hf -1.601 -0.925 -2.623", "Hf 1.619 2.787 -0.049", "Hf 3.223 0.009 -0.049", "Hf -1.604 -2.797 -0.051", "Hf -3.225 0.009 -0.051", "Hf 1.603 -2.800 -0.052", "Hf -1.624 2.789 -0.052", "Hf -3.244 -1.873 2.562", "Hf 3.248 -1.872 2.562", "Hf 0.003 3.749 2.562", "Hf 0.001 -3.735 -2.621", "Hf -3.234 1.868 -2.621", "Hf 3.236 1.868 -2.622", "Hf 0.000 0.000 -5.090", "Hf -1.599 -0.923 5.054", "Hf 1.599 -0.923 5.055", "Hf 0.000 1.846 5.055", "Hf -1.601 -4.591 2.521", "Hf -4.776 0.909 2.521", "Hf 1.605 -4.592 2.521", "Hf -3.174 3.686 2.521", "Hf 3.182 -3.689 -2.592", "Hf 4.786 -0.912 -2.592", "Hf -1.603 4.600 -2.592"], "at_the_reference": ["Bi 0.000 0.000 0.000", "Hf -1.605 -0.927 -2.564", "Hf -1.607 -0.928 2.563", "Hf 1.608 -0.928 2.562", "Hf 1.607 -0.926 -2.563", "Hf 0.001 1.857 2.562", "Hf 0.001 1.854 -2.563", "Hf 1.633 2.758 -0.005", "Hf 3.205 0.035 -0.005", "Hf -1.573 -2.794 -0.005", "Hf -3.206 0.035 -0.005", "Hf 1.573 -2.795 -0.005", "Hf -1.634 2.759 -0.005", "Hf 0.001 -3.736 2.546", "Hf 0.001 -3.736 -2.548", "Hf -3.236 1.869 2.546", "Hf -3.235 1.869 -2.548", "Hf 3.238 1.869 2.547", "Hf 3.238 1.869 -2.548", "Hf 0.000 0.000 5.020", "Hf -0.001 0.000 -5.032", "Hf -4.775 -0.903 2.527", "Hf -3.169 -3.684 2.527", "Hf 3.171 -3.684 2.528", "Hf 3.170 -3.684 -2.531", "Hf -1.605 4.588 2.528", "Hf -1.605 4.587 -2.531", "Hf 4.776 -0.902 -2.530", "Hf 1.607 4.587 -2.530", "Hf -0.001 5.505 -0.006"]}, "run_times": ["r²SCAN relaxation of the perfect crystal, in the DFT code (2 atoms): 20 s on 8 vCPUs (AMD EPYC).", "r²SCAN relaxation of a fault, with single points of it and of the perfect crystal, in the DFT code (10 atoms): 717 s on 16 vCPUs (Intel Xeon).", "a search of a guest's sites and forms on the learned potential PET-MAD (120 atoms): 25 s on 16 vCPUs (Intel Xeon).", "r²SCAN runs of the wide cell without a guest, in the DFT code, 2 runs (120 atoms): 207 to 1,050 s each on 16 vCPUs (AMD EPYC, Intel Xeon).", "r²SCAN relaxation and single point of a guest at one site, in the DFT code, 4 runs (120 atoms): 2,189 to 5,262 s each on 16 vCPUs (AMD EPYC, Intel Xeon, Intel Xeon 6975P-C).", "PBEsol search for the perfect crystal's volume, in the DFT code (2 atoms): 12 s on 8 vCPUs (Intel Xeon).", "PBEsol single points on r²SCAN's structures, in the DFT code, 3 runs (120 atoms): 1,252 to 1,329 s each on 16 vCPUs (Intel Xeon 6975P-C).", "RPBE search for the perfect crystal's volume, in the DFT code (2 atoms): 15 s on 8 vCPUs (Intel Xeon).", "RPBE single points on r²SCAN's structures, in the DFT code, 3 runs (120 atoms): 1,343 to 1,627 s each on 16 vCPUs (Intel Xeon 6975P-C)."]}